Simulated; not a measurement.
{"material": "amorphous Ge₂₆Se₅₆S₁₈", "family": "selector and phase-change alloys", "design": {"base": "Se", "second": "S", "second_percent": 18, "third": "Ge", "third_percent": 26, "fourth": null, "fourth_percent": 0}, "nominal_atomic_percent": {"Ge": 26.0, "S": 18.0, "Se": 56.0}, "method": "A learned potential (a NEP) cooled 6 melts of about 100 atoms (starting temperature 1200 K) at 0.7 K/ps, under 0.3 GPa, and another, PET-MAD, annealed them. r²SCAN+rVV10 then relaxed each glass's atoms and volume at 0 K. The melts were cooled under a load, which was chosen to bring six trial glasses near their measured densities. So fast a quench leaves more disorder than a real glass has, and the composition may really crystallise or unmix. VASP then calculated the cells in r²SCAN+rVV10 at one k-point, without spin. A cell counts as relaxed if no force is over 0.15 eV/Å. A learned potential proposes how the ions follow a strain or a field, and directions in which it slides are pinned. That can leave one cell's modulus a fifth too high. The moduli are Voigt's averages, an upper bound. Neighbours are counted within 0.4 Å of the sum of their covalent radii but not across four-membered rings, and their means are over the atoms. The mean bond length averages each kind of bond's median. The formation energy is from the elements' crystals and molecules, whose runs had their own cutoff and k-meshes, with no correction. The electrons' responses are plain r²SCAN's. The spectrum is of independent electrons on a finer mesh, with the empty bands raised by HSE06's shift. Tauc's line is fitted where α is 100,000 to 400,000 per cm. The index is at 1550 nm, from that spectrum alone. The index leaves out the defects' absorption, below the Tauc gap or under 0.25 eV in r²SCAN. A nearly gapless cell's index can be a fifth from the others'.", "check_against_measurements": {"summary": "Against measurements on chalcogenide films and glasses, this method's mean error, and its root-mean-square error in a change, were: density 3% low and 4% (32 cases, and 1 with no value); Young's modulus 14% low and 20% (32 cases); index 7% high and 11% (18 cases); dielectric constant κ 4% high and 24% (8 cases, and 2 with no value); Tauc gap 22% low and 29% (27 cases). Over amorphous materials of all sorts, they were 1% high and 2% for 50 bond lengths, and 1% high and 13% for 53 coordination numbers. Between like materials the Tauc gap did no better than predicting no change. There were too few cases to judge dielectric constant κ. No formation energy or thermal conductivity was compared.", "properties": {"density": {"bar": "met", "least_change_taken_as_resolved": "10%"}, "Young's modulus": {"bar": "missed, with an error in a change of 20%, against a bar of 13% and 44% for predicting no change", "least_change_taken_as_resolved": "22%"}, "refractive index": {"bar": "missed, with an error in a change of 11%, against a bar of 3.5% and 22% for predicting no change", "least_change_taken_as_resolved": "13%"}, "mean bond length": {"bar": "missed, with an error in a change of 2.7% among films, against a bar of 2% and 22% for predicting no change", "least_change_taken_as_resolved": "4%"}, "mean coordination number": {"bar": "missed, with an error in a change of 13% (15% among films), against a bar of 10% and 69% for predicting no change", "least_change_taken_as_resolved": "17%"}}, "failed": {"Tauc gap, between like materials": "an error in a change of 29%, against a bar of 9% and 24% for predicting no change"}}, "remarks": ["Tauc's line is fitted to the cells' mean r²SCAN spectrum of independent electrons, raised by that much, where α is 100,000 to 400,000 cm⁻¹."], "density_g_per_cm3": {"mean": 3.762, "standard_error": 0.049, "cells": 6}, "youngs_modulus_gpa": {"mean": 12.789, "standard_error": 0.284, "cells": 6}, "refractive_index": {"mean": 2.301, "standard_error": 0.037, "cells": 4}, "static_dielectric_constant": {"mean": 6.902, "standard_error": 0.386, "cells": 4}, "tauc_gap_ev": {"mean": 1.92, "standard_error": 0.115, "cells": 4}, "mean_coordination": {"mean": 2.52, "standard_error": 0.0, "cells": 6}, "mean_bond_length_angstrom": {"mean": 2.334, "standard_error": 0.001, "cells": 6}, "formation_energy_ev_per_atom": {"mean": -0.169, "standard_error": 0.002, "cells": 6}, "reuss_lower_bound_on_youngs_modulus_gpa": 10.328, "neighbours": {"Ge": {"S": {"number": 1.205, "median_distance_angstrom": 2.242}, "Se": {"number": 2.795, "median_distance_angstrom": 2.378}}, "S": {"Ge": {"number": 1.741, "median_distance_angstrom": 2.242}, "S": {"number": 0.056, "median_distance_angstrom": 2.049}, "Se": {"number": 0.204, "median_distance_angstrom": 2.21}}, "Se": {"Ge": {"number": 1.298, "median_distance_angstrom": 2.378}, "S": {"number": 0.065, "median_distance_angstrom": 2.21}, "Se": {"number": 0.637, "median_distance_angstrom": 2.355}}}, "spectrum": {"note": "Near and below the gap it includes the defect states that so fast a quench leaves.", "photon_energy_ev": [0.9, 1.4, 1.9, 2.4, 2.9, 3.4, 3.9, 4.4, 4.9], "epsilon_2": [0.0, 0.004, 0.087, 0.576, 2.126, 3.95, 4.752, 4.586, 4.705]}, "notes_on_the_results": {"remarks": ["HSE06's highest filled and lowest empty levels at Γ, which may be a defect's, lie 1.24, 2.21, 2.26, 2.29 eV apart in the cells. It puts the six levels on each side of the gap 0.66 eV further apart, on average, than r²SCAN does.", "The cells' own indices are 2.389, 2.296, 2.206, 2.309, and those cells' mean density is 3.742 g/cm³."]}, "run_times": ["melt and quench on a learned NEP in LAMMPS, and an anneal on PET-MAD-S 1.6, 6 runs (100 atoms): 923 to 1,326 s each on 4 vCPUs (AMD EPYC).", "r²SCAN+rVV10 relaxation in VASP, 6 runs (100 atoms): 472 to 1,342 s each on 16 vCPUs (AMD EPYC, Intel Xeon).", "r²SCAN response to a field in VASP, 4 runs (100 atoms): 1,798 to 3,362 s each on 16 vCPUs (AMD EPYC).", "r²SCAN+rVV10 force constants in VASP, 4 runs (100 atoms): 703 to 789 s each on 16 vCPUs (AMD EPYC, Intel Xeon).", "r²SCAN+rVV10 elastic constants in VASP, 6 runs (100 atoms): 1,099 to 2,367 s each on 16 vCPUs (AMD EPYC, Intel Xeon).", "HSE06 levels in VASP, 4 runs (100 atoms): 180 to 263 s each on 16 vCPUs (AMD EPYC).", "r²SCAN optical spectrum in VASP, 4 runs (100 atoms): 583 to 1,113 s each on 16 vCPUs (AMD EPYC, Intel Xeon)."]}